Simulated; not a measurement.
{"formula": "Na2Se", "space_group": "Fm-3m", "property": "the gap in a hybrid that is tuned to an exact condition in this crystal", "method": {"name": "an optimally tuned hybrid, starting from the crystal as relaxed in r²SCAN+rVV10", "program": "Our DFT code; Quantum ESPRESSO 7.5 and the patched development version 8.0dev_s227 for the tuning; Wannier90 4.0.3", "run_in": "an optimally tuned hybrid with spin–orbit coupling", "in_general": "It is a PBE-based variant of Wing et al.'s hybrid (arXiv:2012.03278). Exact exchange has a share 1/ε∞ at long range. At short range it is tuned until removing an electron from a valence Wannier function costs its level's depth. Elements beyond Ni bring spin–orbit coupling. On 16 simple solids' measured cells, ours missed measured gaps by 0.13 eV on average, 0.4 at worst, allowing for omitted zero-point motion. Quantum ESPRESSO gives the energies, Wannier90 the function, pydefect the images' term and our DFT code the bands. Our own scripts find the share and the function's level and spread, and take spin–orbit coupling and off-mesh edges from a simpler hybrid.", "caveats": ["With r²SCAN's permittivity in place of a hybrid's, this version's gaps lay 0.1 eV under the published method's on average in 16 solids, and 0.3 eV under at most."]}, "notes": ["The crystal as relaxed in r²SCAN+rVV10 was calculated, with no atom moved, in a hybrid based on PBE whose share of exact exchange changes smoothly with the distance between electrons, from one value to another, and is half-way at 1.3 Å. That distance, set by a range parameter of 0.2 per bohr, is held fixed. Quantum ESPRESSO and Wannier90 tuned the share, and our DFT code gave the bands.", "The share at short range was tuned on a Wannier function of the topmost isolated valence bands (3 per formula unit), the one whose mean level was highest in a first trial. Its centre is at Se, and its spread is 2.14 Å²."], "values": {"band_gap_by_the_optimally_tuned_hybrid_in_eV": 4.36, "excess_of_the_least_direct_gap_over_the_band_gap_by_the_optimally_tuned_hybrid_in_eV": 0, "tuned_share_of_exact_exchange_at_short_range_in_%": 50.4, "spread_of_the_Wannier_function_that_it's_tuned_on_in_Å²": 2.14}, "structure": {"cell": {"a": 6.751}, "sites": [["Na", "8c", 0.25, 0.25, 0.25], ["Se", "4a", 0, 0, 0]], "relaxed_in": "r²SCAN+rVV10", "starting_structure": "a measured one from the Crystallography Open Database"}, "notes_on_the_results": {"notes": ["At long range the share is 28.4%, the inverse of the electronic permittivity, which by perturbation theory in r²SCAN is 3.52.", "In exact theory, taking an electron out of the highest filled level costs just that level's depth. A solid's bands are too spread out to show whether a hybrid obeys this, so it is asked of the function. In a cell of 24 atoms, with 0.69 eV added for the hole's periodic images, taking the electron out cost 0.37 eV more than the depth at a share of 31%, and 0.05 eV more than the depth at a share of 48%. A straight line through those gives the tuned share, 50.4%. An error of a tenth in the images' term would move that by 3.6 points.", "Band gap in the tuned hybrid, with spin–orbit coupling: 4.36 eV, direct, at Γ. Without the coupling the band gap is 4.49 eV."]}, "run_times": {"this_calculation": ["Our DFT code, r²SCAN DFPT permittivity and Born charges with their ground state (3 atoms, 6×6×6 k-mesh, 6×6×6 k-mesh for the field's response in a reduced basis): 29 s on 4 vCPUs (Intel Xeon).", "pydefect, image-charge correction: 1 s on 4 vCPUs (AMD EPYC).", "Our DFT code, PBE-based global hybrid single point with band energies (3 atoms, 5×5×5 k-mesh, bands at 2 k-points): 4 s on 16 vCPUs (AMD EPYC).", "Our DFT code, range-separated hybrid single point (3 atoms, 5×5×5 k-mesh): 6 s on 16 vCPUs (AMD EPYC).", "Our DFT code, r²SCAN+SOC single point with band energies (3 atoms, 4×4×4 k-mesh, with a search for the band edges over many further k-points): 12 s on 4 vCPUs (Intel Xeon).", "Our DFT code, PBE-based global hybrid+SOC single point (3 atoms, 5×5×5 k-mesh): 12 s on 16 vCPUs (AMD EPYC)."]}}